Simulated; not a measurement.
{"formula": "MnNi6Rh5", "space_group": "Immm", "property": "orbital make-up of the electronic states", "method": {"name": "r²SCAN, with Löwdin's projections of the states", "program": "our DFT code", "known_error": "In our tests on 61 crystals, our DFT code and VASP agreed within 0.05 eV on a centre and 1 point on a share nine times in ten, but another choice of orbitals often changes a share by 10 to 60% of itself, and typically moves a centre by 0.1 eV, or by 0.3 for an early metal's d and 0.7 for a metal's p."}, "notes": ["Our DFT code projects the states on free atoms' orbitals, made orthogonal by Löwdin's method, and our own script averages over energy, so counts and shares are approximate.", "A shell's centre is the mean energy of the middle 80% of its filled states, over all its element's atoms, and its marks are the means around their 10% and 90% points. Its count includes its share of the bonds, so a formally empty shell has one too.", "Energies are from the Fermi level, and states are counted down to −12 eV. A shell may have gaps between its marks, so its centre is a mean and needn't be a level. Weight in a distant band can pull a mark far out, and the centre too.", "Densities of states are of both spins, and are converged to about 5%, except beside narrow peaks and in dips. Those at the Fermi level are averaged over about 0.1 eV, so beside a steep edge they take in its tail.", "The rest of the states lies in shells that aren't named, such as most elements' outer s, or in no orbital, as between the atoms. Most metals' empty p shells aren't projected on, so their neighbours' counts and shares take in part of that weight.", "The remaining notes are on the crystal's structure and ground state.", "r²SCAN can give a metal moments that are too large, or that the real one lacks, and can choose the wrong order."], "caution": "The crystal's structure or ground state is in some doubt; see the notes after the results.", "values": {"filled_shells": {"Mn 3d": {"electrons_per_atom": 5.6, "centre_eV": -2.62, "lower_mark_eV": -4.7, "upper_mark_eV": -0.8}, "Ni 3d": {"electrons_per_atom": 8.7, "centre_eV": -2.28, "lower_mark_eV": -4.3, "upper_mark_eV": -0.8}, "Rh 4d": {"electrons_per_atom": 8.3, "centre_eV": -3.0, "lower_mark_eV": -5.3, "upper_mark_eV": -0.6}}, "states_at_the_fermi_level_per_eV_per_atom": 0.85, "mean_states_per_eV_per_atom_in_ranges_from_the_fermi_level": {"−1.5 to 0 eV": 1.6, "−0.3 to 0 eV": 0.83, "0 to 0.3 eV": 0.98, "0 to 1.5 eV": 0.75}, "shares_at_the_fermi_level_percent": {"Rh 4d": 45, "Ni 3d": 43, "Mn 3d": 3, "the rest": 9}, "states_at_the_fermi_level_per_eV_per_atom_of_its_element": {"Mn 3d": 0.35, "Ni 3d": 0.73, "Rh 4d": 0.91}}, "structure": {"cell": {"a": 3.692, "b": 7.295, "c": 11.057}, "sites": [["Mn", "2a", 0, 0, 0], ["Ni", "4h", 0, 0.2475, 0.5], ["Ni", "8l", 0, 0.2507, 0.1657], ["Rh", "2d", 0.5, 0, 0.5], ["Rh", "4i", 0, 0, 0.3311], ["Rh", "4j", 0.5, 0, 0.1645]], "relaxed_in": "r²SCAN", "starting_structure": "a calculated one from the Alexandria database"}, "ground_state": {"method": "r²SCAN", "program": "our DFT code", "energy_above_hull_meV_per_atom": 48, "magnetic_order": "ferromagnetic"}, "notes_on_the_results": {"notes": ["Within 1.5 eV of the Fermi level the density of states, per eV and atom and averaged over about 0.1 eV, is highest (2.29) at the lower end of that range. Within 1.5 eV of the Fermi level it is lowest (0.35) at the upper end of that range.", "The remaining notes are on the crystal's structure and ground state.", "The ground state leaves out spin–orbit coupling, which is strong on Rh, and can change or remove the moments, and with them the order and any gap."]}, "run_times": {"this_property": ["Our DFT code, r²SCAN single point with density of states (12 atoms, 11×11×11 k-mesh, 20×20×20 k-mesh for the density of states, spin-polarised): 8.1 min on 16 vCPUs (Intel Xeon)."]}}